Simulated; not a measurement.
{"formula": "VMn2Rh3", "space_group": "Pmmm", "property": "plasma frequency and Fermi velocity", "method": {"name": "r²SCAN", "program": "The DFT code and BoltzTraP2 26.3.1", "known_error": "In our tests on 28 metals, its plasma frequencies missed the measured ones by 13% in the median and were mostly too high, most of all in the magnets Fe and FeSn, at 1.7 and 2.6 times the measured."}, "notes": ["BoltzTraP2 interpolated the bands from 540 irreducible k-points. The sums over the Fermi surface are at 300 K, without spin–orbit coupling. The plasma frequency is Drude's, unscreened. All electrons are taken to have one mean free path λ, which isn't calculated. Correlations that make electrons heavier are left out.", "These are the figures of the magnetic order that is given, and can change much with that order.", "The remaining notes are on the crystal's structure and ground state.", "r²SCAN can give a metal moments that are too large, or that the real one lacks, and can choose the wrong order.", "r²SCAN's large moments on Mn made several metals' volumes over 5% too large in our tests."], "values": {"plasma_frequency_eV": 3.65, "rms_fermi_velocity_1e5_m_per_s": 3.56, "resistivity_times_mean_free_path_1e-16_ohm_m2": 14.1, "lowest_plasma_frequency_eV": 2.75, "highest_plasma_frequency_eV": 4.54, "resistivity_times_mean_free_path_along_best_axis_1e-16_ohm_m2": 9.19, "resistivity_times_mean_free_path_along_worst_axis_1e-16_ohm_m2": 24.4, "spin_polarisation_of_current_percent": -3}, "structure": {"cell": {"a": 2.802, "b": 3.467, "c": 8.465}, "sites": [["V", "1a", 0, 0, 0], ["Mn", "2q", 0, 0, 0.3378], ["Rh", "1h", 0.5, 0.5, 0.5], ["Rh", "2t", 0.5, 0.5, 0.1623]], "relaxed_in": "r²SCAN", "starting_structure": "a calculated one from the Alexandria database"}, "ground_state": {"method": "r²SCAN", "program": "dft", "energy_above_hull_meV_per_atom": 22, "magnetic_order": "ferrimagnetic"}, "notes_on_the_results": {"notes": ["The plasma frequency is 4.54 eV along a, 3.45 along b and 2.75 along c, with a root mean square of 3.65.", "The resistivity times λ is 9.19 × 10⁻¹⁶ Ω m² along a, 15.8 along b and 24.4 along c, with a harmonic mean of 14.1.", "The mean plasma frequency is 2.55 eV for the majority spin and 2.62 eV for the minority spin, which add in squares. In these sums the two spins have 0.30 and 0.25 states per eV and atom, with root-mean-square velocities of 3.39 and 3.76 × 10⁵ m/s. With one relaxation time, the current's spin polarisation is 3%, in favour of the minority spin.", "The remaining notes are on the crystal's structure and ground state.", "The crystal's relaxation began in space group P4/mmm with 6 atoms in the primitive cell, and didn't keep that symmetry."]}, "run_times": {"this_property": ["r²SCAN single point with band energies, 6 runs (12 atoms, 560 k-points, spin-polarised): from 31 s (bands at 90 k-points) to 47 s (bands at 320 k-points) on 16 vCPUs (AMD EPYC), summing to 3.8 min.", "BoltzTraP2, band interpolation and Boltzmann transport, 3 runs (12 atoms, 17 bands): from 6 s (90 irreducible k-points) to 7 s (540 irreducible k-points) on 4 vCPUs (Intel Xeon), summing to 19 s.", "Together these used 61 vCPU-minutes."]}}